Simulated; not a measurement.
{"formula": "Sr5Bi3", "space_group": "P6_3/mcm", "property": "surface energy and work function", "of": {"face": "(0 0 0 1)", "termination": "half a plane of Sr, with Sr3Bi3 at 1.87 Å beneath it as cut"}, "method": {"name": "r²SCAN+rVV10 on a slab", "program": "dft", "known_error": "In our r²SCAN tests on four faces of Fe and Ni, work functions were 0.25 to 1.0 eV too low, and Fe's mean surface energy matched measurement; other magnets' are untested."}, "notes": ["The slab was started in the crystal's magnetic order, and no other was tried at the face.", "The surface stress is rough: in our test on one face of a metal, it went from 0.8 to 1.9 N/m with the mesh and the thickness.", "The cut leaves half of one plane on each side, and a face that ends in a whole plane can have very different values.", "The cut breaks 14.8 Sr–Bi (3.52 to 3.97 Å) and 9.9 Sr–Sr (3.74 to 4.13 Å) bonds per nm², for the two new faces together.", "The slab is bare and stoichiometric. A learned potential (PET-OMat) chose its cut and starting positions, from which r²SCAN+rVV10 relaxed it. A reconstruction may have been missed, and no other thickness was tried.", "The values leave out spin–orbit coupling.", "The remaining notes are on the crystal's structure and ground state.", "r²SCAN+rVV10 can give a metal moments that are too large, or that the real one lacks, and can choose the wrong order."], "caution": "The crystal's structure or ground state is in some doubt; see the notes after the results.", "values": {"surface_energy_J_per_m2": 0.56, "work_function_eV": 2.02, "tensile_surface_stress_averaged_over_directions_N_per_m": 0.0, "outer_atoms_move_out_from_slab_middle_A": {"Sr": -0.12}}, "structure": {"cell": {"a": 9.672, "c": 7.479}, "sites": [["Sr", "4d", "1/3", "2/3", 0], ["Sr", "6g", 0.2518, 0, 0.25], ["Bi", "6g", 0.6097, 0, 0.25]], "relaxed_in": "r²SCAN+rVV10", "starting_structure": "a calculated one from the Materials Project", "slab": {"atoms": 32, "thickness_A": 15.0, "surface_cell": {"a": 9.67, "b": 9.67, "gamma": 120.0}}}, "ground_state": {"method": "r²SCAN+rVV10", "program": "dft", "energy_above_hull_meV_per_atom": 0, "magnetic_order": "ferromagnetic", "kind_of_order_is_decided_in_this_method": false}, "notes_on_the_results": {"notes": ["Another cut of this face gives 0.61 J/m², as the mean of its two sides.", "The remaining notes are on the crystal's structure and ground state.", "The magnetic order is undecided, since a rougher run with opposed spins, which are slight within the atomic spheres, ended near or below parallel spins and wasn't followed up."]}, "run_times": {"this_property": ["The learned potential PET-OMat, first guess at the structure, which DFT may not use (16 atoms): 10 s on 4 vCPUs (AMD EPYC).", "The learned potential PET-OMat, screening and relaxations of candidate slabs, 3 runs (at most 96 atoms): from 50 s (1 face) to 4.0 min (12 faces) on 16 vCPUs, summing to 6.0 min.", "r²SCAN+rVV10 relaxation in a fixed cell, 4 runs (32 atoms, spin-polarised, cell with vacuum): from 75 s (16 k-points, 5 steps) to 3.9 min (12 k-points, 6 steps) on 16 vCPUs (AMD EPYC), summing to 9.8 min.", "r²SCAN+rVV10 relaxation in a fixed cell (32 atoms, 12 k-points, spin-polarised, cell with vacuum, 6 steps): 7 s on one H100 GPU.", "r²SCAN+rVV10 single point, 7 runs (spin-polarised): from 68 s (16 atoms, 360 k-points) to 5.8 min (32 atoms, 30 k-points, cell with vacuum) on 16 vCPUs (AMD EPYC), summing to 18 min.", "r²SCAN+rVV10 single point (16 atoms, 324 k-points, spin-polarised): 2.7 min on 4 vCPUs (Intel Xeon).", "Together these used 9.3 vCPU-hours and 7 s of an H100.", "These runs were for 5 cuts of its faces together."]}}